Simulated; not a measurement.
{"formula": "ScRh3O6", "space_group": "Cmmm", "property": "magnetic ground state among collinear orders", "method": {"name": "r²SCAN", "program": "dft", "known_error": "On oxides and halides that come out as metals without a U in our tests, it told rightly whether a magnet has a net moment or is an antiferromagnet in 25 of 44, and gave moments to 32 of 38 that have no magnetic order. Its competing phases and elements may have used one too. Put on one zero, their energies agreed within 0.13 meV per atom in nine of ten, but about one magnetic run in fifty ended in another state."}, "notes": ["The moments are spins alone, and a site's is that within a sphere whose radius is about 0.4 of its atom's shortest bond. That holds only a third to three quarters of a 4d or 5d ion's spin.", "A label such as Rh1 counts that element's sites, in the structure's order.", "Without a U, r²SCAN can turn an insulating oxide or halide with moments into a metal.", "r²SCAN can give a metal moments that are too large, or that the real one lacks, and can choose the wrong order."], "caution": "Some of these results are doubtful; see the notes after them.", "structure": {"cell": {"a": 7.01, "b": 9.928, "c": 3.179}, "sites": [["Sc", "2a", 0, 0, 0], ["Rh", "2b", 0.5, 0, 0], ["Rh", "4f", 0.25, 0.25, 0.5], ["O", "4j", 0, 0.1436, 0.5], ["O", "8p", 0.2063, 0.3705, 0]], "relaxed_in": "r²SCAN", "starting_structure": "a calculated one from the Alexandria database"}, "values": {"magnetic_order": "antiferromagnetic", "kind_of_order_is_decided_in_this_method": false, "net_moment_μB_per_formula_unit": 0.0, "site_moments_μB": {"Rh1": [0.63, -0.63], "O2": [0.05, -0.05]}, "list_of_orders": [{"order": "the ground state's order (spins opposed in half of the Rh1–Rh1 pairs at 3.18 Å and all at 6.08 Å)", "energy_meV_per_magnetic_atom": -1.6}, {"order": "parallel spins", "energy_meV_per_magnetic_atom": 0}, {"order": "spins opposed in half of the Rh1–Rh1 pairs at 3.18 Å and none at 6.08 Å", "energy_meV_per_magnetic_atom": 0.4}, {"order": "spins opposed in none of the Rh1–Rh1 pairs at 3.18 Å and half at 6.08 Å", "energy_meV_per_magnetic_atom": 0.9}, {"order": "spins opposed in all of the Rh1–Rh1 pairs at 3.18 Å and all at 6.08 Å", "energy_meV_per_magnetic_atom": 4.1}]}, "ground_state": {"method": "r²SCAN", "program": "dft", "energy_above_hull_meV_per_atom": 47}, "notes_on_the_results": {"notes": ["By their coarse meshes of k-points, the list's energies can be several meV off.", "The magnetic order is undecided, since the lowest states are too close to rank with confidence. One of them has a net moment of 1.3 μB per formula unit, and the values are for another. Spins are opposed in half of the Rh1–Rh1 pairs at 3.18 Å.", "This is the lowest state found from 14 collinear starts. The list's distances and energies, per magnetic atom, are from rougher runs with fewer k-points, on the structure relaxed from parallel spins. With the full k-points, and relaxed only where that promised a gain, this state lies 2.0 meV per magnetic atom below parallel spins. Relaxing this order promised next to no gain, so its structure is the one to which the parallel start relaxed. The list leaves out further states, from +6.3 up. The atoms that count as magnetic here are 1/3 of the Rh.", "The ground state leaves out spin–orbit coupling, which is strong on Rh, and can change or remove the moments, and with them the order and any gap."]}}